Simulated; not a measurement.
{"formula": "Sc5Ir2", "space_group": "C2/c", "property": "Mössbauer parameters", "of": {"nucleus": "193Ir"}, "method": {"name": "r²SCAN", "program": "dft", "known_error": "These runs use's own PAW data, which differ from the ground state's."}, "notes": ["Spin–orbit coupling is left out, which can move the gradients at and beside Ir. In our tests it moved some heavy elements' by next to nothing, and Bi's in Bi₂Se₃ by over half."], "structure": {"cell": {"a": 14.464, "b": 6.121, "c": 6.746, "beta": 96.72}, "sites": [["Sc", "4e", 0, 0.0695, 0.25], ["Sc", "8f", 0.0902, 0.3703, 0.921], ["Sc", "8f", 0.2228, 0.0585, 0.3176], ["Ir", "8f", 0.1098, 0.222, 0.5691]], "relaxed_in": "r²SCAN", "starting_structure": "a calculated one from the Alexandria database"}, "values": {"sites": {"Ir": {"isomer_shift_mm_per_s": 2.97, "quadrupole_splitting_mm_per_s": 3.53, "Vzz_1e21_V_per_m2": 21.4, "asymmetry": 0.66, "Vzz_axis": "towards a neighbouring Sc"}}}, "ground_state": {"method": "r²SCAN", "program": "dft", "energy_above_hull_meV_per_atom": 37, "magnetic_order": "none"}, "notes_on_the_results": {"notes": ["The parameters are for atoms at rest. Velocities are for the γ ray of 73 keV. The splitting has the sign of eQVzz, for the ground level's tabulated quadrupole moment Q of +751 mb (Stone, IAEA, INDC(NDS)-0833, 2021).", "By Löwdin's projections in the DFT code, Ir's d orbitals hold 8.20 electrons, and dxy + dx²−y² − (dxz + dyz)/2 − dz² is +0.01, with z along the axis of Vzz. These counts move charge from anions to cations, so they compare only between sites with like neighbours, and to about 0.03 electron. A positive imbalance makes Vzz more positive, but uneven p orbitals, which aren't counted, often outweigh it.", "The isomer shift is against Ir metal, from the density at the nucleus by a straight line that is fitted to the measured shifts of 7 sites. So few sites make the known error itself unsure, and five of them are complex ions, which we calculated in salts of our own choice."]}, "run_times": {"this_property": ["r²SCAN single point with electric field gradients (14 atoms, 720 k-points): 21 s on 16 vCPUs (AMD EPYC).", "r²SCAN single point with electric field gradients on a coarser k-mesh as a check (14 atoms, 320 k-points): 2.1 min on 4 vCPUs (Intel Xeon).", "r²SCAN single point (14 atoms, 320 k-points): 22 s on 16 vCPUs (AMD EPYC).", "Together these used 20 vCPU-minutes."]}}